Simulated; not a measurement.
{"formula": "CuAlSe2", "space_group": "I-42d", "property": "core-level binding energy in X-ray photoemission", "of": {"line": "Se 3d5/2"}, "method": {"name": "HSE06 without the valence electrons' spin–orbit coupling, with a core electron taken out of one atom in a supercell of 64 atoms, and the valence electrons relaxed (ΔSCF)", "program": "dft", "known_error": "In our tests without moments, this calculation in HSE06 put 15 measured lines of elements past Ti too low by 0.4 to 2.8 eV, so only differences between one element's crystals should be set against measurements."}, "notes": ["The hole leaves the supercell charged. The DFT code adds 0.27 eV for its periodic images, with the electrons' permittivity of 6.9 to 7.0 that it gives in r²SCAN.", "Counted from the valence band's top, an energy tells as much of that top as of the atom's charge, and a spectrum that is counted from the Fermi level would lie higher.", "The energies are the calculation's own, with no measured line to set their scale. In the supercell, the DFT code's search for a lower state of the electrons was off. Satellites, vibrations and surfaces are left out.", "The remaining notes are on the crystal's structure and ground state.", "r²SCAN puts Cu's and Ag's filled d levels too high, so such a compound's gap is typically 0.6 to 1.1 eV too narrow, and can close."], "values": {"binding_energy_from_the_valence_band_top_eV": 53.33, "counted_from": "the valence band's top"}, "structure": {"cell": {"a": 5.595, "c": 11.049}, "sites": [["Cu", "4a", 0, 0, 0], ["Al", "4b", 0, 0, 0.5], ["Se", "8d", 0.2526, 0.25, 0.125]], "relaxed_in": "r²SCAN", "starting_structure": "a measured one from the Crystallography Open Database"}, "ground_state": {"method": "r²SCAN", "program": "dft", "energy_above_hull_meV_per_atom": 0, "magnetic_order": "none"}, "notes_on_the_results": {"notes": ["The same calculation in plain r²SCAN gives 54.98 eV. Part of that difference is the core's own, and alike in all of the element's crystals."]}, "run_times": {"this_property": ["HSE06 single point (8 atoms, 72 k-points): 26 s on 16 vCPUs (AMD EPYC).", "r²SCAN DFPT permittivity and Born charges with their ground state (8 atoms, 147 k-points, 147-point k-mesh for the density and further k-points of its own for the field's response): 31 s on 16 vCPUs (Intel Xeon).", "pydefect, image-charge correction: 2 s on 4 vCPUs (AMD EPYC).", "HSE06 ΔSCF core-level binding energy from a ground state and a spin-polarised core-hole run (64 atoms, 9 k-points): 69 min on 32 vCPUs (Intel Xeon).", "r²SCAN single point (8 atoms, 72 k-points): 7 s on 4 vCPUs (AMD EPYC).", "r²SCAN ΔSCF core-level binding energy from a ground state and a spin-polarised core-hole run (64 atoms, 9 k-points): 4.5 min on 16 vCPUs (Intel Xeon).", "Together these used 38 vCPU-hours."]}}